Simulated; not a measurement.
{"film": "amorphous In–Ga–Zn oxide (In:Ga:Zn = 5:1:6)", "defect": "one added H", "method": "Plane-wave PAW DFT in VASP 6.6.1, with the potentials In_d, Ga_d_GW, Zn, O and H, at 450 eV, in a periodic amorphous cell of about 72 metal atoms, made self-consistent at the one k-point (¼, ¼, ¼). Each run begins with a rough one in PBEsol, which in a charged cell gives a BRMIX warning, as it starts from neutral atoms. Every run is a single point at a structure that r²SCAN relaxed in our DFT code, in a cell that a learned potential had quenched. A defect's structure is a minimum from a search about one site. It needn't be the lowest there, nor its charge the stable one. The cell has one defect for about 100 O, and a uniform background cancels any charge. Its O are matched to the perfect film's by the least movement, which also names any vacant site, and a distance from the defect is from the nearest of that site and its H. The O K edge is the absorption of X-rays by one O's 1s electron, in the dipole approximation, as the mean of three polarisations. The cell is made self-consistent, without spin, with a whole 1s electron or half of one taken from that O and from the cell, in the meta-GGA r²SCAN or LAK. With that density held, the empty levels are found at four special k-points. A line's energy is its level, plus the cost in total energy of the whole hole in the same functional, plus one constant for each method, which puts crystalline ZnO's highest peak at 537.6 eV, the median of seven published spectra, which span 1.1 eV. Lines are Gaussians, 1 eV wide at half height, and there are no vibrations or excitations of a second electron. Everything is for 528 to 548 eV. The edge is where the cross-section first reaches 0.25 Mb, the mean energy is weighted by it, and a peak is a maximum that stands out by 3% of the highest. An initial-state shift is the depth of r²SCAN's 1s level with no hole, less the mean in the perfect cell. For that, the levels of the half of the atoms that lie furthest from the defect are aligned with the perfect cell's. The O is the hydroxyl's, or at a vacancy the one within 4 Å whose level the vacancy changes most, up or down. It's compared with the O at the same site of the perfect film. A film's spectrum would be the mean over all its O. The initial-state shifts aren't corrected for the charged defect's periodic images or background. In, Ga and Zn count as bonded to O within 2.65, 2.35 and 2.5 Å, and to H within 2.45, 2.2 and 2.25, and H to O within 1.3.", "film's_making": "The film is modelled by 7 cubic, periodic and stoichiometric cells of 162 atoms, with no surface and no hydrogen of their own. A learned potential cooled each from a melt, at 10 K/ps from 1,900 to 700 K, at no pressure. 1 more of this film's cells was dropped for beginning to crystallise. r²SCAN relaxed the cells to zero pressure, though a cube keeps a shear stress of about 1 GPa, and aged them: it put a vacancy (neutral, and +2) or a proton at each O, or a hydride beside each metal atom, relaxed, undid that and relaxed again, and kept any form that was over 0.04 eV lower with no O–O or metal–metal bond. A wider search can still find lower ones. A sputtered or ALD film isn't made so, and its structure may differ.", "known_errors": "At three sites in r²SCAN with a whole hole, a 3×3×3 mesh in place of the four k-points changed the cross-section by 1% on average, and moved the edge and peaks by at most 0.1 eV, though a faint peak can come or go. No larger cell was tried, and no second code has repeated a spectrum.", "lab_check": "Six measured peaks of crystalline β-Ga₂O₃, In₂O₃ and Mg(OH)₂ were compared with our nearest ones. On the scale that we had fixed beforehand, from the highest peaks of ZnO and MgO, r²SCAN's with a whole hole were 1.0 eV off on average, or 30% of the peaks' spacing, which misses our bar of 15%. That matched different peaks of MgO, so after seeing the spectra we set the scale here on ZnO alone. On it the miss is 0.5 eV (15%) with a whole hole in either functional, which is no fresh test. Half a hole does as well on the oxides, but gives no separate first peak in the hydroxide. The heights weren't checked, and we found no measured spectrum of a film like these or of a defect.", "series": "O K edges: added H atoms in amorphous In–Ga–Zn oxide (In:Ga:Zn = 5:1:6)", "cell": {"name": "cell 5, site 148, from a later search", "atoms_with_no_defect": "In30 Ga6 Zn36 O90", "side_Å": 12.78, "film's_density_g/cm³": 6.14}, "charge": "+1", "hydrogen_is": "a hydroxyl", "atoms_within_4_Å_of_the_defect_or_described_below,_by_their_numbers_in_this_cell,_xyz_in_Å": "H 162: 0.00 0.00 0.00; O 111: -0.99 0.12 -0.15; O 132: 1.52 -0.28 0.41; Zn 70: -1.83 -1.07 1.20; Zn 63: -1.32 -0.85 -1.87; O 135: 0.48 -0.35 -2.52; In 19: -1.14 2.32 -0.19; Ga 34: 1.37 -1.13 2.06; O 148: 0.61 2.59 1.01; In 22: 2.20 -1.55 -1.15; O 143: -0.35 -1.89 2.22; In 26: 2.45 1.61 0.53; O 107: -0.17 2.69 -1.95; O 102: 1.28 -3.20 0.07; O 122: 1.39 0.16 3.34; O 152: 2.57 2.13 -1.50; O 98: -2.77 -0.01 2.46; O 79: -1.51 -2.80 -2.10; O 159: -3.21 -2.09 0.28; Zn 38: 0.92 2.07 3.12; O 101: -3.17 2.00 -1.10; In 1: 0.27 1.50 -3.61", "O": "atom 111", "is": "a hydroxyl's O", "neighbours_(and_how_many_O_each_metal_has)": "Zn at 1.98 Å (4 O), Zn at 2.00 Å (4 O), In at 2.20 Å (5 O); H at 1.007 Å", "from_the_defect_Å": 1.01, "in_the_perfect_film": "Zn at 1.86 Å (4 O), Zn at 1.88 Å (4 O), In at 2.03 Å (4 O)", "moved_from_there_Å": 0.61, "initial-state_shift_in_r²SCAN_eV": 1.3, "of_which_the_change_from_the_perfect_film_eV": 1.73, "absorption_in_the_perfect_film": {"cross-section_in_Mb_at_every_0.5_eV_from_528_eV": {"r²SCAN, whole hole": "0.00 0.00 0.00 0.00 0.01 0.03 0.08 0.19 0.35 0.51 0.60 0.67 0.69 0.66 0.82 0.92 0.90 0.93 1.02 0.92 0.74 0.63 0.56 0.51 0.49 0.45 0.38 0.34 0.32 0.31 0.32 0.31 0.31 0.32 0.35 0.39 0.42 0.43 0.41 0.41 0.44", "r²SCAN, half a hole": "0.00 0.00 0.00 0.01 0.03 0.07 0.14 0.24 0.37 0.47 0.56 0.59 0.57 0.68 0.86 0.86 0.89 1.11 1.26 1.16 0.95 0.82 0.76 0.73 0.68 0.57 0.48 0.43 0.40 0.40 0.39 0.37 0.35 0.37 0.41 0.46 0.47 0.45 0.45 0.48 0.46", "LAK, whole hole": "0.00 0.00 0.00 0.00 0.01 0.03 0.09 0.21 0.38 0.54 0.62 0.69 0.70 0.68 0.81 0.87 0.83 0.87 0.98 0.89 0.72 0.61 0.53 0.48 0.47 0.44 0.37 0.33 0.30 0.30 0.30 0.30 0.30 0.31 0.34 0.37 0.41 0.42 0.40 0.41 0.43"}, "peaks_in_eV_(and_Mb)": {"r²SCAN, whole hole": "533.8 (0.69), 537.0 (1.02)", "r²SCAN, half a hole": "537.0 (1.26)", "LAK, whole hole": "533.8 (0.71), 535.4 (0.87), 537.0 (0.98)"}, "edge_eV": {"r²SCAN, whole hole": 531.71, "r²SCAN, half a hole": 531.53, "LAK, whole hole": 531.63}, "mean_energy_eV": {"r²SCAN, whole hole": 538.61, "r²SCAN, half a hole": 538.82, "LAK, whole hole": 538.53}}, "absorption_with_the_defect": {"cross-section_in_Mb_at_every_0.5_eV_from_528_eV": {"r²SCAN, whole hole": "0.00 0.00 0.00 0.00 0.00 0.00 0.00 0.00 0.00 0.01 0.05 0.14 0.30 0.48 0.59 0.71 0.80 0.85 0.96 1.11 1.17 1.32 1.54 1.48 1.27 0.89 0.60 0.58 0.57 0.50 0.44 0.42 0.39 0.34 0.32 0.32 0.31 0.30 0.30 0.29 0.28", "r²SCAN, half a hole": "0.00 0.00 0.00 0.00 0.00 0.00 0.00 0.00 0.01 0.04 0.09 0.18 0.28 0.36 0.47 0.60 0.66 0.73 0.86 1.01 1.15 1.17 1.01 0.96 1.12 1.22 1.25 1.33 1.22 0.93 0.73 0.63 0.52 0.47 0.45 0.43 0.40 0.38 0.37 0.34 0.34", "LAK, whole hole": "0.00 0.00 0.00 0.00 0.00 0.00 0.00 0.00 0.00 0.01 0.04 0.13 0.28 0.47 0.59 0.69 0.81 0.88 0.97 1.10 1.13 1.28 1.57 1.49 1.23 0.87 0.58 0.53 0.54 0.50 0.44 0.40 0.39 0.34 0.31 0.31 0.31 0.30 0.29 0.29 0.28"}, "peaks_in_eV_(and_Mb)": {"r²SCAN, whole hole": "539.1 (1.56)", "r²SCAN, half a hole": "538.3 (1.18), 541.5 (1.33)", "LAK, whole hole": "539.1 (1.59)"}, "edge_eV": {"r²SCAN, whole hole": 533.87, "r²SCAN, half a hole": 533.83, "LAK, whole hole": 533.92}, "mean_energy_eV": {"r²SCAN, whole hole": 539.61, "r²SCAN, half a hole": 540.3, "LAK, whole hole": 539.61}}, "change_from_the_perfect_film_eV": {"edge": {"r²SCAN, whole hole": 2.16, "r²SCAN, half a hole": 2.29, "LAK, whole hole": 2.29}, "mean energy": {"r²SCAN, whole hole": 1.0, "r²SCAN, half a hole": 1.47, "LAK, whole hole": 1.08}}, "run_times": ["r²SCAN ground state, with core levels and field gradients, in VASP, 2 runs (162 to 163 atoms): 504 to 535 s each on 16 vCPUs (Intel Xeon).", "r²SCAN single point with a core hole, and its absorption at that density, in VASP, 2 runs (162 to 163 atoms): 1,474 to 2,023 s each on 16 vCPUs (AMD EPYC, Intel Xeon).", "r²SCAN single point with half a core hole, and its absorption at that density, in VASP, 2 runs (162 to 163 atoms): 2,074 to 2,474 s each on 16 vCPUs (AMD EPYC, Intel Xeon).", "LAK single point with a core hole, and its absorption at that density, in VASP, 2 runs (162 to 163 atoms): 1,843 to 2,464 s each on 16 vCPUs (AMD EPYC, Intel Xeon).", "LAK ground state, with core levels and field gradients, in VASP, 2 runs (162 to 163 atoms): 728 to 1,189 s each on 16 vCPUs (AMD EPYC)."]}